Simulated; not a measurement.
{"formula": "RuRhZnGe", "space_group": "F-43m", "property": "optical response and colour of a metal", "method": {"name": "r²SCAN", "program": "dft", "known_error": "In our tests on 21 metals, its reflectance near 633 nm missed the measured one by 4 percentage points in the median, but by 19 to 28 in copper, TiN and AuAl₂, and in an earlier test by 38 in VN."}, "notes": ["The spectrum is that of independent particles, without local fields or spin–orbit coupling. The free electrons' damping isn't calculated, but taken as 0.1 eV. The transitions between bands are smeared by 0.1 eV, and their lifetimes, which would smooth peaks and dips, are left out.", "A reflectance is a flat surface's at normal incidence, and the colour is that of its mirror reflection in daylight. They and ε are means over polarisations. The film is free-standing and has that mean ε, and the sunlight is AM1.5G. The sphere is far smaller than the wavelength, and a value for a range is a mean over photon energy.", "The lowest plasmon is taken as the first energy at which ε₁ rises through zero with an ε₂ under 2, or under 5 if that zero is sharp. The strongest peak of energy loss can lie far higher. Over 8 eV ε₁ often grazes zero, so the plasmon can be many eV wide, and another zero could have counted. Its energy hasn't been tested against measurement."], "values": {"unscreened_plasma_energy_of_free_electrons_eV": 6.19, "lowest_plasmon_eV": 19.71, "interband_onset_eV": null, "reflectance_percent": {"450 nm": 50, "550 nm": 50, "633 nm": 44, "650 nm": 43}, "permittivity_at_633_nm": {"ε1": 6.3, "ε2": 15}, "interband_ε2": {"0.5 eV": 20, "0.75 eV": 12, "1 eV": 11, "1.25 eV": 10, "1.5 eV": 10, "2 eV": 15, "3 eV": 10, "5 eV": 6.8}, "colour_CIELAB": {"L*": 75, "a*": -4, "b*": -1, "C*": 4}, "sunlight_absorbed_by_an_opaque_piece_percent": 44, "daylight_through_a_10_nm_film_percent": 25, "absorption_of_a_small_sphere_in_water_um2_per_um3": {"400 to 700 nm": 16, "700 to 1350 nm": 9.2}, "mean_interband_ε2_from_800_to_2500_nm": 12}, "structure": {"cell": {"a": 5.974}, "sites": [["Ru", "4a", 0, 0, 0], ["Rh", "4b", 0.5, 0.5, 0.5], ["Zn", "4c", 0.25, 0.25, 0.25], ["Ge", "4d", 0.75, 0.75, 0.75]], "relaxed_in": "r²SCAN", "starting_structure": "a calculated one from the Alexandria database"}, "ground_state": {"method": "r²SCAN", "program": "dft", "energy_above_hull_meV_per_atom": 16, "magnetic_order": "none"}, "notes_on_the_results": {"notes": ["The mean ε₁ first rises through zero at 1.51 eV, but with an ε₂ of 11 that is too damped to count as a plasmon. The lowest zero that is sharp, or has little loss, is the plasmon at 19.71 eV.", "Up to 8 eV, the mean ε₂ of the transitions between bands has local peaks of 18 at 2.2 eV and 11 at 6.3 eV. It is already over 1 at 0.3 eV, the lowest energy that is looked at, so no onset is given. A clear window, in which it stays under 1 just above the plasmon, is looked for only where the plasmon lies under 5 eV.", "Between 0.5 and 5 eV, a small sphere of it in water absorbs with its most prominent peak at 3.21 eV, where its cross-section for each volume is 28 μm² per μm³ and ε is 1.5 + 9.9i. By 5 eV that cross-section has risen further, to 53. The sphere's plasmon needs ε₁ near −3.5 and a small ε₂."]}, "run_times": {"this_property": ["r²SCAN single point with independent-particle optics (4 atoms, 10×10×10 k-mesh, 58 bands, k·p interpolation between the k-points): 26 s on 4 vCPUs (AMD EPYC)."]}}